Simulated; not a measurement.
{"film": "amorphous In–Sn oxide (In:Sn = 1:1)", "defect": "one added H", "series": "Added H atoms in amorphous In–Sn oxide (In:Sn = 1:1), from site to site", "method": "Plane-wave PAW DFT in our DFT code, at the one k-point (¼, ¼, ¼) and at the film's own fixed lattice. r²SCAN found the structures, with the middle of a smooth cutoff at 330 eV in the searches and then at 540 eV. HSE06, DD-PBE0 and HISS are single points at those structures, at 510 eV. DD-PBE0 has 1/ε∞ = 0.252 of exact exchange, by the film's calculated ε∞, and HISS is a double range-separated hybrid. An even number of electrons was relaxed without spin, and then tested for a lower magnetic state in r²SCAN, but in the hybrids only at saddles with a narrow gap. \"HSE06, relaxed\" is no single point, but has each structure converged again in HSE06. At each charge DFT relaxed starting structures about the site, and for a full shell that stayed there a learned potential proposed more. The lowest form at the site was taken, which needn't be the lowest in the cell. Where hops were searched, it then settled, step by step, into any lower minimum that it reaches with its electrons kept, either over less than 0.2 eV or, if that minimum is no hop away, by a way no higher than its lowest hop. Values are for the settled form unless they say otherwise. H was searched throughout one sphere, of radius 3.5 Å about an O, so its forms lie at different places. At +1 it's a hydroxyl. At −1 it was searched as H⁻ on metal, and separately as a hydroxyl beside two electrons that metals trap within 4.2 Å of the H, and a level takes the lower of those in each method unless it says otherwise. That second search mostly began by drawing two metals together as the O between them made way, or by making room for a lone pair on any Sn, Sb or Ge. It had no learned potential, hops or settling, so how fast its form arises is unknown, and charge 0 wasn't started from it. A formation energy has the Fermi level at the conduction edge, counts O from ½O₂ and H from ½H₂ at rest, and has Kumagai and Oba's correction for a charge's images. A level (q/q′) is the Fermi level at which those charges tie. Levels are counted from the same method's conduction edge in the perfect cell, with its atoms at rest, so a negative one is in the gap and a positive one in the band. That edge is at Γ, from a 2×2×2 mesh. Electrons that spread over more than a quarter of the atoms are the band's, and give no value. Atoms' shares and charges, lengths and harmonic wavenumbers are r²SCAN's. A free energy adds the ideal gas and three modes for each atom that comes or goes, and no other change in the film's vibrations or edges. To see whether the glass itself had relaxed, each full shell's form was undone, with any missing O put back in the best of up to 25 holes. A form one hop away wasn't, and may include such a gain. It's the end of one of the lowest few hops, and others may end lower. A metal counts as bonded to O and to H within 2.65 and 2.45 Å for In and 2.6 and 2.35 Å for Sn. A bond to O is broken or made if it passes that by 0.15 Å on both sides. Coordinates are in Å from the O, the vacant site, the H or the middle of two H.", "film's_making": "The film is modelled by 6 cubic and periodic cells of 154 atoms, with no surface and no hydrogen of their own. They're fully oxidised (In at +3, Sn at +4), so no cation dopes them, and they have no carriers. A learned potential cooled each from a melt, at 30 K/ps from 1,900 to 700 K, at no pressure. Its cations began mixed at random, and cells so small can't show whether they would separate. 1 more of this film's cells was dropped for beginning to crystallise. r²SCAN relaxed the cells to zero pressure, though a cube keeps a shear stress, mostly of 1 to 2 GPa, and aged them: it put a vacancy (neutral, and +2) or a proton at each O, or a hydride beside each metal atom, relaxed, undid that and relaxed again, and kept forms that were over 0.04 eV lower with no O–O or metal–metal bond. A wider search can still find lower ones. A sputtered or ALD film isn't made so, and its structure may differ.", "known_errors": "A random sample of defects was repeated, across some tens of amorphous oxides of In or Sn with various other cations. At the same structures, 34 r²SCAN levels differed in VASP by 0.03 eV, and 70 formation energies by 0.05 (root mean squares; 2 and 4% of the gap). From each method's conduction edge, 136 levels lay on average 0.53 eV higher in r²SCAN than in the RPA with G₀W₀'s edge, and 0.38 higher in HSE06 (20 and 14% of G₀W₀'s gap). DD-PBE0's and HISS's differed from the RPA's by 2 and 4% of it (root mean squares), though their gaps are 19 and 23% wider. None of those was a one-electron level, or that of a hydroxyl's own search. At 16 sites in ten oxides with other cations than In, Ga and Zn, about 50% more starts were added to r²SCAN's search for a hydroxyl at −1. Fourteen kept their energy within 0.05 eV. One came out 0.09 eV higher, and one 0.74 lower, which lowers its level by about a third of r²SCAN's gap. The following tests are of the same methods in amorphous In–Ga–Zn oxides. At 34 sites r²SCAN's search was repeated with twice the effort and another seed. Of their 60 forms, 49 kept their energy within 0.05 eV. Seven came out lower, by up to 0.4 eV (about 30% of r²SCAN's gap), and four higher, by up to 0.75. Forms in five compositions were relaxed again in cells eight times as large, in r²SCAN at the lower cutoff and with no new search. Some bare vacancies then gave their electrons to the band, and fell by 0.4 to 1.5 eV (30% of r²SCAN's gap or more), so the small cell can hold forms that a film wouldn't. They were all three neutral ones whose filled level lay within 0.3 eV of the conduction edge, three of 13 from there to 0.7, and seven of nine at +1 within 0.6, but none of 13 deeper forms. With electrons kept at the defect, 39 levels moved by 0.05 eV (root mean square; 4% of that gap), and 81 formation energies by 0.06, but 20 others, in which more than five atoms move over 0.5 Å, by 0.18 (15%). Those tests were made before the hydroxyl was searched at −1. With about twice the starts its energy stayed within 0.05 eV at 17 of 24 sites, fell at six, by up to 0.3 eV (about 25% of r²SCAN's gap), and rose at one, by 0.4. A site then also starts from the whole cell's other minima, which lowered about one in eight, by a median of 0.3 eV and up to 1.2. Others may be missed by as much. In cells eight times as large, 20 forms with two electrons trapped beside one H were relaxed again too. Five of the nine whose filled level lay over r²SCAN's conduction edge or within 0.3 eV of it gave them to the band, but none of 11 deeper ones. With their electrons kept, their levels moved by 0.05 eV (root mean square; 3% of r²SCAN's gap). With the hydroxyl, 13 r²SCAN levels differed in VASP by 0.02 eV (2% of the gap), and 11 lay on average 0.57 eV over the RPA's, HSE06's 0.36 over, DD-PBE0's 0.04 under and HISS's 0.06 over (19, 12, 1 and 2% of G₀W₀'s gap). The correction for images puts its whole charge at the H, which by a model of two point charges lowers its level by about 0.02 eV.", "lab_check": "Nothing that this method gives for defects in this film has been checked against measurements. Against six measured amorphous oxides with Sn or Mg, HSE06's gaps were on average 31% too narrow, and HISS's and DD-PBE0's 12 and 15% off (root mean squares). What follows is of the same method in oxides of In, Ga and Zn alone. We found no measured thermodynamic level or formation energy of this defect in an amorphous film, so those and their trends with composition are unchecked. r²SCAN and HSE06 make H a shallow donor in crystalline ZnO, In₂O₃ and β-Ga₂O₃, as H or muonium is observed to be, while DD-PBE0 and HISS put its (+1/−1) level 0.3 eV under β-Ga₂O₃'s conduction edge. In dense amorphous InGaZnO₄ each method makes the lowest H⁺ stabler than the lowest H⁻ up to the conduction edge, in all eight cells, and in HSE06 no neutral atom was stable at any of 58 sites, as measured carriers and muons imply. A hydroxyl beside two trapped electrons, which was searched after that check, is stabler than the cell's lowest H⁺ at the edge in one of them in DD-PBE0 and HISS, and in none in r²SCAN or HSE06. With no bar set, H⁻'s filled level there (at the 50 or so sites where it stood out from the valence band) was on average 27% shallower in HSE06 than a measured state that grows with H but may be OH's, and 3 to 6% deeper in HISS and DD-PBE0. Five of hydrogen's harmonic wavenumbers in crystalline ZnO and In₂O₃ were 5.3% from measured ones in r²SCAN (root mean square, with the stretches' anharmonicity taken out), which just misses our bar of 5%. HSE06's gap of amorphous InGaZnO₄ is 21% under measured ones, and DD-PBE0's and HISS's are 8 to 9% over.", "cell": {"atoms": "In28 Sn28 O98", "side_Å": 12.64, "film's_density_g/cm³": 6.7}, "site": "cell 6, site 95, an O that was chosen at random, apart from its cell's others", "cell's_gap_eV": {"r²SCAN": 1.22, "HSE06": 2.18, "DD-PBE0": 2.89, "HISS": 3.13, "HSE06, relaxed": 2.3}, "calculated_static_permittivity_in_the_correction": 15.3, "charges": [{"charge": "+1", "starting_structures": "58, of which 8 went to another place or bonding", "hydrogen_is": "a hydroxyl", "hydrogen": [{"nearest_O_Å": 0.972, "next_O_Å": 2.44, "between_those_O_Å": 2.62, "nearest_O's_metals": "Sn at 2.22 Å (6 O), In at 2.22 Å (6 O), In at 2.56 Å (6 O)", "Bader_charge_e": 0.59}], "from_the_chosen_site_Å": 2.87, "film's_change": {"furthest_move": "In by 2.42 Å", "move_over_0.5_Å": "1 In and 2 O", "bonds_broken": "1 In–O", "bonds_made": "3 In–O"}, "atoms_within_3.5_Å_xyz": "H 0.00 0.00 0.00; O 0.78 -0.20 -0.55; O 1.47 1.03 1.65; O -1.71 -1.22 1.49; In -0.12 -1.38 -2.21; Sn 2.33 -0.76 0.93; O -2.06 -1.35 -1.34; O -1.24 1.75 1.85; O 0.13 2.71 -0.86; In 2.03 2.01 -0.30; O -2.77 1.30 -0.27; O 1.24 -2.34 1.67; O 0.01 -3.05 -0.80; O -1.23 0.52 -2.90; Sn -1.60 2.99 0.33; Sn -2.08 -2.71 0.04", "H's_wavenumbers_cm⁻¹": [3663, 990, 673], "formation_energy_eV": {"r²SCAN": -1.21, "HSE06": -1.1, "DD-PBE0": -0.79, "HISS": -0.72, "HSE06, relaxed": -1.06}, "of_which_the_images'_correction_in_r²SCAN_eV": 0.07, "a_lower_form_one_hop_away": {"hop": "the proton moves to another O", "barrier_in_r²SCAN_eV": 1.36, "formation_energy_eV": {"r²SCAN": -1.7, "HSE06": -1.58, "DD-PBE0": -1.27, "HISS": -1.22, "HSE06, relaxed": -1.56}, "notes": ["This site's list of hops leaves it out, as its search keeps only one for each place and each highest saddle.", "As an exception, this one was undone too, in r²SCAN at the lower cutoff, which showed no gain of the film's own of over 0.05 eV."]}, "to_add_for_a_free_energy_eV": {"for its H, against 0.05 bar of H₂": {"100 °C": 0.45}}}, {"charge": "0", "searched_without": "any start from the hydroxyl beside trapped electrons, which with one electron may be a form too, and the lowest", "starting_structures": "2, of which 2 gave electrons to the conduction band", "no_form": "r²SCAN found none here, and the hybrids weren't tried."}, {"charge": "−1", "searched_as": "H⁻ on metal", "starting_structures": "45, of which 10 went to another place or bonding and 13 gave electrons to the conduction band", "hydrogen_is": "H on metal", "hydrogen": [{"nearest_O_Å": 2.35, "its_metals": "In at 1.84 Å (5 O), In at 2.01 Å (5 O)", "Bader_charge_e": -0.42}], "from_the_chosen_site_Å": 2.0, "film's_change": {"furthest_move": "O by 0.50 Å"}, "atoms_within_3.5_Å_xyz": "H 0.00 0.00 0.00; In 0.17 1.63 0.83; In 0.39 0.05 -1.97; O 1.48 -1.59 0.89; O -0.44 -1.77 -1.54; O 0.43 2.02 -1.27; O 0.06 0.64 2.64; O -1.94 1.95 0.90; O 2.61 0.51 -1.28; In 0.25 -1.43 2.60; Sn 0.67 -2.97 -0.32; O -2.26 -0.89 1.96; O -0.86 -2.95 1.17; O 2.56 1.88 1.41", "H's_wavenumbers_cm⁻¹": [1493, 1085, 534], "highest_filled_Kohn–Sham_level_with_over_8%_on_H,_where_near_or_over_the_valence_edge_eV": {"r²SCAN": -0.48, "HSE06": -1.21, "DD-PBE0": -1.9, "HISS": -1.93, "HSE06, relaxed": -1.37}, "formation_energy_eV": {"r²SCAN": 2.15, "HSE06": 2.05, "DD-PBE0": 1.73, "HISS": 1.67, "HSE06, relaxed": 1.94}, "of_which_the_images'_correction_in_r²SCAN_eV": 0.09, "to_add_for_a_free_energy_eV": {"for its H, against 0.05 bar of H₂": {"100 °C": 0.31, "250 °C": 0.43}}}, {"charge": "−1", "searched_as": "a hydroxyl beside two trapped electrons", "starting_structures": "132, of which 14 went to another place or bonding, 79 gave electrons to the conduction band and 3 trapped their charge elsewhere in the film", "hydrogen_is": "a hydroxyl", "hydrogen": [{"nearest_O_Å": 0.978, "next_O_Å": 1.83, "between_those_O_Å": 2.67, "nearest_O's_metals": "In at 2.12 Å (6 O), In at 2.20 Å (6 O), Sn at 2.42 Å (5 O)", "Bader_charge_e": 0.62}], "trapped_electrons": {"of_the_highest_filled_level": "Sn with 5 O has 33% (and gains 0.94 e)"}, "from_the_chosen_site_Å": 2.7, "film's_change": {"furthest_move": "O by 3.55 Å", "move_over_0.5_Å": "10 O and 2 Sn", "bonds_broken": "4 In–O and 3 Sn–O", "bonds_made": "4 In–O and 2 Sn–O"}, "atoms_within_3.5_Å_xyz": "H 0.00 0.00 0.00; O 0.87 0.10 0.44; O -0.94 0.57 -1.47; O -1.34 -0.04 2.01; In 1.84 1.34 -0.98; O -1.22 -2.26 -0.33; In 0.68 0.32 2.62; Sn -1.99 -1.11 -1.84; Sn 2.20 -1.89 0.75; O 2.62 -0.90 -1.35; In -1.42 -2.17 1.79; O 0.43 2.99 -1.01; O 0.58 -1.90 2.64; In -1.63 2.61 -1.36; O -0.23 -1.48 -3.06; O 1.76 2.10 2.14", "H's_wavenumbers_cm⁻¹": [3501, 933, 771], "trapped_electrons'_Kohn–Sham_level_eV": {"r²SCAN": -0.15, "HSE06": -0.72, "DD-PBE0": -1.39, "HISS": -1.29, "HSE06, relaxed": -0.86}, "formation_energy_eV": {"r²SCAN": 0.25, "HSE06": -0.19, "DD-PBE0": -0.52, "HISS": -0.84, "HSE06, relaxed": -0.23}, "of_which_the_images'_correction_in_r²SCAN_eV": 0.08, "relaxed_at_+1,_in_r²SCAN_at_the_lower_cutoff": {"over_the_form_given_at_+1_eV": 0.34, "film's_furthest_atom_from_its_first_place_Å": 3.23}}], "level_(+1/−1)_from_the_conduction_edge_eV": {"r²SCAN": 0.73, "HSE06": 0.45, "DD-PBE0": 0.13, "HISS": -0.06, "HSE06, relaxed": 0.41}, "that_level_with_each_form_at_−1_eV": {"searched as H⁻ on metal": {"r²SCAN": 1.68, "HSE06": 1.58, "DD-PBE0": 1.26, "HISS": 1.2, "HSE06, relaxed": 1.5}, "searched as a hydroxyl beside two trapped electrons": {"r²SCAN": 0.73, "HSE06": 0.45, "DD-PBE0": 0.13, "HISS": -0.06, "HSE06, relaxed": 0.41}}, "that_level_with_the_lower_forms_one_hop_away_eV": {"r²SCAN": 0.98, "HSE06": 0.69, "DD-PBE0": 0.37, "HISS": 0.19, "HSE06, relaxed": 0.67}, "stable_charge_at_the_conduction_edge,_before_any_hop": {"r²SCAN": "+1", "HSE06": "+1", "DD-PBE0": "+1", "HISS": "−1", "HSE06, relaxed": "+1"}, "those_methods_agree_on_it": false, "notes": ["At charge +1, the film doesn't go back once the defect is undone, but in r²SCAN stays 0.68 eV over where it began.", "In HISS, the other charge is the stable one after that hop.", "In the second form at −1, in r²SCAN, the highest filled level lies over the conduction edge or within 0.3 eV of it, so in a larger cell the band may take its electrons.", "In the second form at −1, the film doesn't go back once the defect is undone, but in r²SCAN stays 0.12 eV over where it began."], "note_on_the_runs": "A run of rough relaxations has up to four, with the time of all and the steps of the longest.", "run_times": ["rough r²SCAN relaxations of a search, in our DFT code, 72 runs (154 to 155 atoms): 60 to 2,713 s each on 4 vCPUs (AMD EPYC, AMD EPYC 9755, Intel Xeon).", "relaxations with a learned potential, and not DFT, 2 runs (155 atoms): 8 s each on one shared H100.", "r²SCAN relaxation and single point, in our DFT code, 7 runs (154 to 155 atoms): 137 to 531 s each on 8 vCPUs (AMD EPYC, AMD EPYC 9755, Intel Xeon).", "single points in HSE06, DD-PBE0, HISS, with the search for lower states, in our DFT code, 5 runs (154 to 155 atoms): 36 to 66 s each on one H100.", "HSE06 relaxation and single point, in our DFT code, 5 runs (154 to 155 atoms): 21 to 41 s each on one H100.", "r²SCAN force constants by finite differences, in our DFT code, 3 runs (155 atoms): 236 to 1,261 s each on 8 vCPUs (AMD EPYC, AMD EPYC 9755, Intel Xeon).", "the molecule H₂ in each method, in our DFT code (2 atoms): 55 s on one H200.", "r²SCAN saddle search and single point, in our DFT code (155 atoms): 190 s on 8 vCPUs (AMD EPYC).", "single points in r²SCAN, HSE06, DD-PBE0, HISS, with the search for lower states, in our DFT code (154 atoms): 118 s on one H100.", "single points in HSE06, with the search for lower states, in our DFT code (154 atoms): 39 s on one H100."]}